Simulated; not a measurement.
{"formula": "Na5LiO2Se", "space_group": "P4/mmm", "property": "relaxed structure and formation energy", "method": {"name": "r²SCAN", "program": "dft", "known_error": "On compounds other than oxides and halides in our tests, it missed measured formation enthalpies by 0.06 eV per atom and volumes by 1.6% on average. Its competing phases and elements may have used any of our builds. Put on one zero, their energies agreed within 0.13 meV per atom in nine of ten, but about one magnetic run in fifty ended in another state."}, "notes": ["A learned potential took the relaxation's first steps, and DFT finished it. No distortion of lower symmetry was looked for, except any that an order of spins or orbitals brings, so the crystal may be unstable against one.", "The hull is built from a list of measured and predicted phases of these elements, in the same method. Most of those were relaxed by a learned potential and then loosely by DFT, which in a few left the potential's cell as it was.", "A label such as Na1 counts that element's sites, in the structure's order.", "The formation energy is relative to bcc Na, bcc Li, O₂ molecules and trigonal Se.", "Our list of phases has no other structure of this formula, so none was compared.", "The gap in r²SCAN is typically 20 to 30% too narrow, by our tests."], "structure": {"cell": {"a": 4.511, "c": 8.415}, "sites": [["Na", "1a", 0, 0, 0], ["Na", "4i", 0, 0.5, 0.2358], ["Li", "1b", 0, 0, 0.5], ["O", "2g", 0, 0, 0.2893], ["Se", "1c", 0.5, 0.5, 0]], "relaxed_in": "r²SCAN", "before_relaxation": {"source": "a calculated one, made by putting other elements into a structure from the Materials Project or the Crystallography Open Database and relaxing it with the learned potential PET-OMat", "space_group": "P4/mmm", "cell": {"a": 4.565, "c": 8.542}, "sites": [["Na", "1a", 0, 0, 0], ["Na", "4i", 0, 0.5, 0.2361], ["Li", "1b", 0, 0, 0.5], ["O", "2g", 0, 0, 0.2909], ["Se", "1c", 0.5, 0.5, 0]]}}, "values": {"formation_energy_eV_per_atom": -1.385, "energy_above_hull_meV_per_atom": 46, "cohesive_energy_eV_per_atom": 3.07, "band_gap_eV": 1.73, "gap_is_direct": false, "least_direct_gap_eV": 1.81, "density_g_per_cm3": 2.26, "volume_Å3_per_atom": 19.02, "magnetic_order": "none", "dimensions_of_bonding": 3, "is_polar": false, "nearest_neighbours_Å": {"Li–O": 1.77, "Na–O": 2.3, "Na–Se": 3.0}, "neighbours": {"Na1": "2 O at 2.43 Å (180° apart), 8 Na at 3.00 Å and 4 Se at 3.19 Å [NaO₂Se₄ octahedron]", "Na2": "2 O at 2.30 Å (157° apart), 2 Na at 3.00 Å and 2 Se at 3.00 Å [NaO₂Se₂, with angles of 97 and 157°]", "Li": "2 O at 1.77 Å (180° apart)", "O": "1 Li at 1.77 Å and 5 Na (4 at 2.30 and 1 at 2.43 Å) [OLiNa₅ octahedron, angles 79 to 101°]", "Se": "12 Na (8 at 3.00 and 4 at 3.19 Å) [SeNa₁₂ cuboctahedron]"}, "shortest_distances_of_other_pairs_Å": {"Na–Li": 3.17}, "lowest_mixture_of_other_formulas": [{"formula": "Na2O", "space_group": "Fm-3m", "share_of_atoms": 0.5, "formation_energy_eV_per_atom": -1.356, "structure_is_from": "the Materials Project"}, {"formula": "Na2Se", "space_group": "Fm-3m", "share_of_atoms": 0.333, "formation_energy_eV_per_atom": -1.266, "structure_is_from": "the Materials Project"}, {"formula": "Li2O", "space_group": "Fm-3m", "share_of_atoms": 0.167, "formation_energy_eV_per_atom": -1.982, "structure_is_from": "the Materials Project"}], "energy_above_that_mixture_meV_per_atom": 46}, "notes_on_the_results": {"notes": ["Through its 2 O and 4 Se, Na1 shares faces with 8 Na, edges with 4 Na, and corners with 20 Na (Na–Se–Na 122 to 180°). Through its 2 O and 2 Se, Na2 shares faces with 2 Na, edges with 5 Na, and corners with 14 Na (Na–Se/O–Na 97 to 180°). That count leaves out Li.", "No moments survive from a start with parallel spins.", "The band gap is indirect, from Z to Γ. The least direct gap lies at Γ."]}, "run_times": {"relaxation_and_ground_state": ["r²SCAN single point, 2 runs (9 atoms): 7 s (75 k-points, spin-polarised) and 9 s (216 k-points) on 4 vCPUs (Intel Xeon).", "r²SCAN relaxation (9 atoms, 75 k-points, 5 steps): 10 s on 4 vCPUs (Intel Xeon).", "r²SCAN single point with band energies, 3 runs (9 atoms, 75 k-points): from 6 s (bands at 6 k-points) to 16 s (bands at 59 k-points) on 4 vCPUs (Intel Xeon), summing to 32 s.", "Together these used 3.9 vCPU-minutes."]}}